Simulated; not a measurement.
{"formula": "La2PdCu6Al3", "space_group": "P2/m", "property": "plasma frequency and Fermi velocity", "method": {"name": "r²SCAN", "program": "The DFT code and BoltzTraP2 26.3.1", "known_error": "In our tests on 28 metals, its plasma frequencies missed the measured ones by 13% in the median and were mostly too high, most of all in the magnets Fe and FeSn, at 1.7 and 2.6 times the measured."}, "notes": ["BoltzTraP2 interpolated the bands from 2058 irreducible k-points. The sums over the Fermi surface are at 300 K, without spin–orbit coupling. The plasma frequency is Drude's, unscreened. All electrons are taken to have one mean free path λ, which isn't calculated. Correlations that make electrons heavier are left out."], "values": {"plasma_frequency_eV": 4.17, "rms_fermi_velocity_1e5_m_per_s": 4.92, "resistivity_times_mean_free_path_1e-16_ohm_m2": 15.0, "lowest_plasma_frequency_eV": 3.51, "highest_plasma_frequency_eV": 4.91, "resistivity_times_mean_free_path_along_best_axis_1e-16_ohm_m2": 11.2, "resistivity_times_mean_free_path_along_worst_axis_1e-16_ohm_m2": 20.0}, "structure": {"cell": {"a": 5.343, "b": 4.172, "c": 9.016, "beta": 90.98}, "sites": [["La", "2m", 0.2296, 0, 0.2454], ["Pd", "1b", 0, 0.5, 0], ["Cu", "1e", 0.5, 0.5, 0], ["Cu", "1h", 0.5, 0.5, 0.5], ["Cu", "2m", 0.2657, 0, 0.5845], ["Cu", "2m", 0.2843, 0, 0.9097], ["Al", "1f", 0, 0.5, 0.5], ["Al", "2n", 0.2694, 0.5, 0.7524]], "relaxed_in": "r²SCAN", "starting_structure": "a calculated one, made by putting other elements into a structure from the Materials Project or the Crystallography Open Database and relaxing it with the learned potential PET-OMat"}, "ground_state": {"method": "r²SCAN", "program": "dft", "energy_above_hull_meV_per_atom": 11, "magnetic_order": "none"}, "notes_on_the_results": {"notes": ["The plasma frequency is 4.91 eV along b, 3.96 along [101] and 3.51 at 29° from a, with a root mean square of 4.17. On their own k-mesh, these sums have 0.46 states per eV and atom at the Fermi level.", "The resistivity times λ is 11.2 × 10⁻¹⁶ Ω m² along b, 16.7 along [101] and 20.0 at 29° from [10−1], with a harmonic mean of 15.0."]}, "run_times": {"this_property": ["r²SCAN single point with band energies, 9 runs (12 atoms, 252 k-points): from 15 s (bands at 110 k-points) to 30 s (bands at 732 k-points) on 16 vCPUs (AMD EPYC), summing to 3.6 min.", "BoltzTraP2, band interpolation and Boltzmann transport, 4 runs (12 atoms, 8 bands): from 6 s (110 irreducible k-points) to 29 s (2,058 irreducible k-points) on 4 vCPUs (AMD EPYC), summing to 51 s.", "Together these used 61 vCPU-minutes."]}}